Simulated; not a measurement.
{"formula": "ScHfZn4", "space_group": "F-43m", "property": "Bader charges", "method": {"name": "r²SCAN, with Bader's analysis of the density", "program": "our DFT code", "known_error": "In our tests on over 100 crystals, our DFT code's and VASP's mean charges of an element differed by 0.01 e in the median, and by about 0.3 e at most, in perchlorates, where our DFT code's match a calculation with all the electrons."}, "notes": ["A Bader charge is not an oxidation state: in a salt it's usually smaller, and in an alloy it also counts how the atoms share the space.", "Our own script averages the atoms' charges, and gives any maximum of the density on a bond between two like atoms of a non-metal or metalloid to those atoms.", "Electrons between the atoms, as in an electride, count as an atom's unless the density has a maximum there.", "The values leave out spin–orbit coupling.", "The remaining notes are on the crystal's structure and ground state.", "r²SCAN can give a metal moments that are too large, or that the real one lacks, and can choose the wrong order."], "values": {"mean_charges_e": {"Sc": 1.4, "Hf": 1.03, "Zn": -0.61}, "mean_basin_volumes_Å3": {"Sc": 12.0, "Hf": 18.2, "Zn": 16.9}}, "structure": {"cell": {"a": 7.318}, "sites": [["Sc", "4a", 0, 0, 0], ["Hf", "4c", 0.25, 0.25, 0.25], ["Zn", "16e", 0.6247, 0.6247, 0.6247]], "relaxed_in": "r²SCAN", "starting_structure": "a calculated one from the Alexandria database"}, "ground_state": {"method": "r²SCAN", "program": "our DFT code", "energy_above_hull_meV_per_atom": 41, "magnetic_order": "ferromagnetic"}, "run_times": {"this_property": ["Our DFT code, r²SCAN single point with Bader charges (6 atoms, 1,024 k-points, spin-polarised): 68 s on 4 vCPUs (Intel Xeon)."]}}